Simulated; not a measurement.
{"formula": "ScTiFeCo", "space_group": "F-43m", "property": "magnetic ordering temperature, exchange couplings and magnons", "method": {"name": "r²SCAN linear response, with a classical Monte Carlo", "program": "The DFT code and UppASD 6.0.2"}, "notes": ["The spins are turned slightly, with all the electrons free to relax, and the energy is mapped on E = −Σ J e·e over pairs of unit vectors, so a positive J favours parallel spins.", "The model leaves out anisotropy, which can hold a collinear order against a small gain.", "The Curie–Weiss temperature is much rougher than an ordering temperature, and can have the wrong sign where couplings compete.", "A coupling's neighbours are the number of such pairs that an atom of its first site has, on average.", "The remaining notes are on the crystal's structure and ground state.", "r²SCAN puts the magnetic metals Cr, Fe and Co too low in energy beside many of their compounds, so one that has been made can seem unstable, most of all where that element is among its competing phases.", "r²SCAN can give a metal moments that are too large, or that the real one lacks, and can choose the wrong order."], "caution": "Some of these results are doubtful; see the notes after them.", "values": {"neel_temperature_K": null, "mean_field_temperature_K": null, "curie_weiss_temperature_K": 408, "model_keeps_the_order": false, "magnon_bandwidth_meV": null, "mean_spins_by_hirshfeld_partitioning_μB": {"Fe": 1.08, "Co": 1.02}, "chief_couplings": [{"pair": "Fe–Co", "distance_Å": 3.04, "neighbours": 4, "spins": "parallel", "J_meV": 19.8}, {"pair": "Fe–Co", "distance_Å": 3.04, "neighbours": 2, "spins": "opposed", "J_meV": 7.1}, {"pair": "Fe–Co", "distance_Å": 5.27, "neighbours": 8, "spins": "opposed", "J_meV": -2.2}, {"pair": "Fe–Fe", "distance_Å": 4.3, "neighbours": 4, "spins": "parallel", "J_meV": 1.9}, {"pair": "Fe–Fe", "distance_Å": 4.3, "neighbours": 8, "spins": "opposed", "J_meV": -0.2}, {"pair": "Fe–Fe", "distance_Å": 6.08, "neighbours": 4, "spins": "parallel", "J_meV": 5.2}, {"pair": "Fe–Fe", "distance_Å": 6.08, "neighbours": 2, "spins": "parallel", "J_meV": -1.5}, {"pair": "Co–Co", "distance_Å": 4.3, "neighbours": 8, "spins": "opposed", "J_meV": -2.2}, {"pair": "Co–Co", "distance_Å": 4.3, "neighbours": 4, "spins": "parallel", "J_meV": -0.9}, {"pair": "Co–Co", "distance_Å": 6.08, "neighbours": 4, "spins": "parallel", "J_meV": 8.9}, {"pair": "Co–Co", "distance_Å": 6.08, "neighbours": 2, "spins": "parallel", "J_meV": 6.6}]}, "structure": {"cell": {"a": 6.08}, "sites": [["Sc", "4a", 0, 0, 0], ["Ti", "4b", 0.5, 0.5, 0.5], ["Fe", "4c", 0.25, 0.25, 0.25], ["Co", "4d", 0.75, 0.75, 0.75]], "relaxed_in": "r²SCAN", "starting_structure": "a calculated one from the Alexandria database"}, "ground_state": {"method": "r²SCAN", "program": "dft", "energy_above_hull_meV_per_atom": 115, "magnetic_order": "antiferromagnetic"}, "notes_on_the_results": {"notes": ["In this calculation it is a metal. The spins of Fe and Co are given the atoms' own moments, by Hirshfeld's partitioning, since the DFT code's figure for the moment that turns with each is much smaller, or of the other sign. The magnons depend on that choice, and are rough.", "All of one atom's couplings add up to: Fe +119, Co +155 meV. In such a sum each counts as positive where it favours this order. The model fades them out between 12 and 24 Å, and each sum is of the faded ones, though the chief couplings are given whole. Pairs that the crystal's symmetry relates have different couplings in this order, which no Heisenberg model on a rigid lattice would give. One cause may be that the order strains the cell, so that the pairs' lengths differ from those listed by up to 0.06 Å. The couplings are therefore averaged for all but the magnons, and then add up to: Fe +69.7, Co +111 meV. In the model, parallel spins lie 7.6 meV per spin below this order, with the structure held.", "Cooled in UppASD, the model ends in another collinear order, 7.6 meV per spin below this order. That gain is 14.4% of the cooled state's energy. In that state the Fe–Co pairs at 3.04 Å that are opposed in this order have a mean cosine of +1.00, and the Fe–Co pairs at 5.27 Å that are opposed in this order have a mean cosine of +1.00.", "In a classical Monte Carlo (UppASD) the cooled state orders at 310 K, against 409 K in mean field. Since that state isn't the collinear order that was calculated, neither of its temperatures is given as a value. Couplings from small turns may not hold so far from the calculated order, so they suggest only that turning some spins would lower it. Moments this small change their size as they turn, which the model leaves out, so the temperatures may be wrong by a factor of two or more.", "The response is on a k-mesh of 864 points, with a smearing of 0.1 eV.", "A metal's distant couplings converge slowly. In our test on 142 metals of up to 16 atoms, by the force theorem, a k-mesh 1.5 times as fine, with the couplings faded out by 36 Å, changed the mean-field temperature by a median 1%. It changed those stiffnesses and magnon speeds that we would give as values by a median 3%, and one in ten by over 14%, and it reversed the order's stability against small turns in 9 of the metals.", "The remaining notes are on the crystal's structure and ground state.", "In its magnetic order, a distortion strains the crystal by up to 1.0%, which is averaged out in the structure that is given."]}, "run_times": {"this_property": ["r²SCAN single point (8 atoms, 150 k-points, spin-polarised, light settings): 9 s on 4 vCPUs (AMD EPYC).", "r²SCAN single point with exchange couplings (8 atoms, 864 k-points, spin-polarised): 14 min on 8 vCPUs (Intel Xeon).", "UppASD, classical Heisenberg Monte Carlo temperature scan with the model's ground state and spin waves (4 spins and 4,108 couplings per cell, supercells of some thousands of spins): 7.5 min on 4 vCPUs (AMD EPYC).", "Together these used 2.4 vCPU-hours."]}}